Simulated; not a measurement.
{"formula": "Gd2ReO5", "space_group": "P4/n", "property": "pair of antisites", "of": {"defect": "Gd and Re on each other's sites", "charge": 0}, "method": {"name": "r²SCAN supercell, relaxed in a fixed cell", "program": "dft", "known_error": "It wasn't checked against measurement; in our tests larger cells changed it by up to 0.52 eV, and may change it by more where the two atoms aren't neighbours or leave their sites."}, "notes": ["Two nearby atoms of unlike elements, from among Gd and Re, were exchanged in an antiferromagnetic supercell of 64 atoms that repeats every 10.3 Å, and all atoms were relaxed in the fixed cell.", "Only the neutral defect was calculated, though in a crystal with a gap a charged one may cost less.", "An element's sites are numbered in the order in which the structure lists them.", "The values leave out spin–orbit coupling.", "The remaining notes are on the crystal's structure and ground state.", "The gap in r²SCAN is typically 20 to 30% too narrow, by our tests.", "With spin–orbit coupling a gap in r²SCAN is usually too narrow, so it needn't be nearer the real one than the gap without.", "r²SCAN can choose the wrong magnetic order, or give one to a crystal that really has none."], "caution": "The crystal's structure or ground state is in some doubt; see the notes after the results.", "values": {"energy_to_exchange_two_nearby_atoms_eV": 5.79}, "structure": {"origin_choice": 2, "cell": {"a": 8.577, "c": 5.712}, "sites": [["Gd", "8g", 0.0998, 0.6085, 0.2495], ["Re", "2c", 0.25, 0.25, 0.1511], ["Re", "2c", 0.25, 0.25, 0.5413], ["O", "2a", 0.25, 0.75, 0], ["O", "2b", 0.25, 0.75, 0.5], ["O", "8g", 0.0497, 0.1592, 0.6027], ["O", "8g", 0.0497, 0.3428, 0.0984]], "relaxed_in": "r²SCAN", "starting_structure": "a measured one from the Crystallography Open Database"}, "ground_state": {"method": "r²SCAN", "program": "dft", "energy_above_hull_meV_per_atom": 0, "magnetic_order": "antiferromagnetic"}, "notes_on_the_results": {"notes": ["The cheapest pair is Gd–Re2 (3.45 Å), whose exchange takes 5.79 eV.", "The mean distance to the atoms that were nearest to each site goes from 2.41 to 2.17 Å with Re on Gd's site (7 O, which end at 1.96 to 3.23 Å) and from 1.92 to 2.19 Å with Gd on Re2's site (4 O). Those atoms are each site's nearest before the swap, and needn't be so afterwards. The distances that shorten by 0.4 Å or more, to under 3.6 Å, are 3 O–Re from 2.47 to 1.98 Å, 1 Re–Re from 3.48 to 2.87 Å, 1 Gd–Re from 3.96 to 3.56 Å, 2 Gd–O from 4.17 to 3.45 Å, 4 O–Re from 3.66 to 3.22 Å, 2 O–O from 3.04 to 2.55 Å and 7 more, which may include new bonds. In all, 1 Re and 3 O move by 0.6 to 0.9 Å.", "The exchanged atoms' moments: Re +0.9 μB, against +0.0 on its own site; Gd −6.8 μB, against −6.9 on its own site. Each is counted in a sphere whose size follows the atom's shortest bond, so part of a change can come from that. It has a net moment of 4.00 μB. The crystal's gap in r²SCAN is 1.16 eV, and the swap leaves 3.0 electrons in it, about 0.6 eV above the valence band. Further filled levels lie up to about 0.2 eV above the valence band.", "A learned potential (PET-OMat) gave DFT its first guesses, and found no other low minimum by pushing the atoms around this pair, leaving aside any in which it goes back. Also relaxed: another Gd–Re2 (3.45 Å) from its first guess, at the same energy; another Gd–Re2 (3.45 Å) from a pushed guess, 0.14 eV higher; Gd–Re1 (3.38 Å), 0.41 eV higher; another Gd–Re1 (3.38 Å), 0.44 eV higher; Gd–Re2 (3.73 Å), 0.78 eV higher; another Gd–Re2 (3.73 Å) from its first guess, 0.79 eV higher; another Gd–Re2 (3.73 Å) from a pushed guess, 0.96 eV higher.", "The remaining notes are on the crystal's structure and ground state.", "The ground state's band edges weren't searched for again with spin–orbit coupling, so its gap with that may be too wide."]}, "run_times": {"this_property": ["The learned potential PET-OMat, relaxations of a supercell with an antisite pair (64 atoms, 6 defect positions): 98 s on 16 vCPUs (AMD EPYC).", "r²SCAN relaxation in a fixed cell, 14 runs (64 atoms, 2×2×2 k-mesh, spin-polarised): from 60 s (6 steps) to 2.4 min (13 steps) on 16 vCPUs (AMD EPYC), summing to 25 min.", "r²SCAN single point, 27 runs (spin-polarised): from 36 s (64 atoms, 2×2×2 k-mesh) to 2.1 min (64 atoms, 3×3×3 k-mesh) on 16 vCPUs, summing to 24 min.", "r²SCAN single point (32 atoms, 16 k-points, spin-polarised): 40 s on 4 vCPUs (AMD EPYC).", "Together these used 14 vCPU-hours.", "Its runs, timed or not, include those on the perfect crystal."]}}